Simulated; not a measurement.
{"formula": "FeVTe3", "space_group": "P2_1/m", "property": "magnetic ground state among collinear orders", "method": {"name": "r²SCAN+rVV10", "program": "dft", "known_error": "On metals of V to Ni other than oxides and halides in our tests, it told rightly whether a magnet has a net moment or is an antiferromagnet in 82 of 96, made strong magnets' net moments 14% too large on average, and gave moments to 13 of 22 that have no magnetic order. Its competing phases and elements may have used any of our builds. Put on one zero, their energies agreed within 0.13 meV per atom in nine of ten, but about one magnetic run in fifty ended in another state."}, "notes": ["The moments are spins alone, and a site's is that within a sphere whose radius is about 0.4 of its atom's shortest bond.", "A label such as Te2 counts that element's sites, in the structure's order.", "The values with spin–orbit coupling rest on a further run, with no atom moved and the spins started along c. All the others leave it out.", "Plain r²SCAN's moments in the antiferromagnetic metals that we tested were about right where the measured ones are large, but 1 to 2 μB too high where those are about 2 μB or less. Plain r²SCAN also gives moments, small or large, to many metals that have no magnetic order."], "caution": "Some of these results are doubtful; see the notes after them.", "values": {"magnetic_order": "antiferromagnetic", "kind_of_order_is_decided_in_this_method": true, "net_moment_μB_per_formula_unit": 0.0, "site_moments_μB": {"Fe": [3.04, -3.04], "V": [1.58, -1.58], "Te2": [0.11, -0.11], "Te3": [0.13, -0.13]}, "with_spin_orbit": {"sizes_of_spin_moments_μB": {"Fe": 3.04, "V": 1.59}}, "without_it_on_the_same_k_points": {"sizes_of_spin_moments_μB": {"Fe": 3.04, "V": 1.58}}, "list_of_orders": [{"order": "the ground state's order (spins opposed in all of the Fe–V pairs at 2.87 Å, all of the Fe–Fe pairs at 2.89 Å, none of the V–V pairs at 4.16 Å and none of the Fe–V pairs at 6.41 Å)", "energy_meV_per_magnetic_atom": -270}, {"order": "spins opposed in all of the Fe–V pairs at 2.87 Å, all of the Fe–Fe pairs at 2.89 Å, none of the V–V pairs at 4.16 Å and all of the Fe–V pairs at 6.41 Å", "energy_meV_per_magnetic_atom": -262}, {"order": "spins opposed in all of the Fe–V pairs at 2.87 Å, all of the Fe–Fe pairs at 2.89 Å, all of the V–V pairs at 4.16 Å and none of the Fe–V pairs at 6.41 Å", "energy_meV_per_magnetic_atom": -259}, {"order": "Fe opposed to V (spins opposed in all of the Fe–V pairs at 2.87 Å, none of the Fe–Fe pairs at 2.89 Å, none of the V–V pairs at 4.16 Å and all of the Fe–V pairs at 6.41 Å)", "energy_meV_per_magnetic_atom": -197}, {"order": "parallel spins", "energy_meV_per_magnetic_atom": 0}]}, "structure": {"cell": {"a": 7.577, "b": 3.665, "c": 10.284, "beta": 115.09}, "sites": [["Fe", "2e", 0.0417, 0.25, 0.4079], ["V", "2e", 0.9601, 0.25, 0.8078], ["Te", "2e", 0.2268, 0.25, 0.6851], ["Te", "2e", 0.3185, 0.25, 0.3357], ["Te", "2e", 0.7922, 0.25, -0.0001]], "relaxed_in": "r²SCAN+rVV10", "starting_structure": "a calculated one from the Alexandria database"}, "ground_state": {"method": "r²SCAN+rVV10", "program": "dft", "energy_above_hull_meV_per_atom": 65}, "notes_on_the_results": {"notes": ["By their coarse meshes of k-points, the list's energies can be several meV off.", "Spins are opposed in all of the Fe–V pairs at 2.87 Å and in all of the Fe–Fe pairs at 2.89 Å.", "This is the lowest state found from 34 collinear starts. The list's distances and energies, per Fe or V atom, are from rougher runs with fewer k-points, on one structure close to the final one. With the two compared states relaxed and with the full k-points, this state lies 15.9 meV per Fe or V atom below the state that parallel spins led to. Some spins of a parallel start turned over by themselves, so there is no relaxed parallel state to compare with. The list leaves out further states, from −154 up.", "The ground state's bands, in r²SCAN+rVV10, touch or overlap only slightly, and that functional can close a real gap."]}}